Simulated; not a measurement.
{"formula": "Bi4(P2Se6)3", "space_group": "P-1", "property": "surface energy and band edges", "of": {"face": "(0 1 0)", "terminations": ["Se, with Se at 0.91 Å, Se at 1.49 Å, P at 2.07 Å, PSe (out of PSe2) at 2.19 Å and Se at 2.38 Å beneath it as cut", "Se (out of PSe2), with Se at 0.26 Å, P at 1.04 Å, Se at 1.61 Å, Se at 1.84 Å, Se at 2.57 Å, Bi at 2.78 Å, Se at 2.90 Å, P at 3.00 Å, Se at 3.28 Å, Bi at 3.66 Å, PSe2 at 3.94 Å, PSe2 at 4.19 Å, Bi at 4.46 Å, Se at 4.84 Å, P at 5.12 Å, Se at 5.22 Å, Bi at 5.35 Å, Se at 5.55 Å, Se at 5.96 Å, Se at 6.29 Å, Se at 6.52 Å, Se at 6.87 Å, P at 7.08 Å, Se at 7.45 Å, Se at 7.87 Å, P at 8.04 Å, PSe2 at 8.14 Å and Se at 8.34 Å beneath it as cut"]}, "method": {"name": "r²SCAN+rVV10 on a slab", "program": "dft"}, "notes": ["The cut isn't flat, but goes round some atoms.", "The slab's two sides differ, so its energy and stress are their means, and any pair of numbers is in the order of the terminations.", "The slab is bare and stoichiometric. A learned potential (PET-OMat) chose its cut and starting positions, from which r²SCAN+rVV10 relaxed it, with its middle held.", "The values leave out spin–orbit coupling.", "The remaining notes are on the crystal's structure and ground state.", "Without spin–orbit coupling, the gap in r²SCAN+rVV10 of a compound of Pb, Bi or Po can be far wider than the real one, as it is in PbTe and Bi₂Te₃.", "With spin–orbit coupling a gap in r²SCAN+rVV10 is usually too narrow, so it needn't be nearer the real one than the gap without."], "caution": "Some of these results are doubtful; see the notes after them.", "structure": {"cell": {"a": 6.796, "b": 12.261, "c": 17.899, "alpha": 93.81, "beta": 90.43, "gamma": 91.58}, "sites": [["Bi", "2i", 0.0211, 0.1001, 0.1128], ["Bi", "2i", 0.0664, 0.4673, 0.8108], ["Bi", "2i", 0.4317, 0.9721, 0.3103], ["Bi", "2i", 0.4704, 0.6053, 0.6158], ["P", "2i", 0.0525, 0.1647, 0.7716], ["P", "2i", 0.0611, 0.4894, 0.4423], ["P", "2i", 0.0732, 0.8248, 0.113], ["P", "2i", 0.4278, 0.4131, 0.1512], ["P", "2i", 0.4308, 0.0792, 0.4872], ["P", "2i", 0.4523, 0.7468, 0.8197], ["Se", "2i", 0.1168, 0.9888, 0.7494], ["Se", "2i", 0.1203, 0.3179, 0.4193], ["Se", "2i", 0.1432, 0.6553, 0.0835], ["Se", "2i", 0.155, 0.3782, 0.0861], ["Se", "2i", 0.1593, 0.4362, 0.6271], ["Se", "2i", 0.1725, 0.7771, 0.3009], ["Se", "2i", 0.1651, 0.0294, 0.4216], ["Se", "2i", 0.1677, 0.1043, 0.9519], ["Se", "2i", 0.1986, 0.7008, 0.7463], ["Se", "2i", 0.3009, 0.1887, 0.244], ["Se", "2i", 0.3144, 0.2706, 0.779], ["Se", "2i", 0.3273, 0.9396, 0.114], ["Se", "2i", 0.3344, 0.5949, 0.446], ["Se", "2i", 0.3514, 0.8501, 0.5869], ["Se", "2i", 0.3552, 0.5102, 0.9203], ["Se", "2i", 0.3643, 0.1668, 0.5938], ["Se", "2i", 0.3753, 0.5095, 0.258], ["Se", "2i", 0.3886, 0.8322, 0.9267]], "relaxed_in": "r²SCAN+rVV10", "starting_structure": "a measured one from the Crystallography Open Database", "slab": {"atoms": 56, "thickness_A": 12.2, "surface_cell": {"a": 6.8, "b": 17.9, "gamma": 89.6}}}, "values": {"mean_surface_energy_J_per_m2": null, "ionisation_energy_eV": null, "electron_affinity_eV": null}, "ground_state": {"method": "r²SCAN+rVV10", "program": "dft", "energy_above_hull_meV_per_atom": 0, "magnetic_order": "none"}, "notes_on_the_results": {"notes": ["More than 3.5 Å below the face, neighbouring atoms move 0.6 Å against each other as the slab relaxes, so it may no longer be a piece of this crystal. So its figures are unreliable, and none is given as a value.", "The cut breaks 4.9 Bi–Se (2.86 to 3.20 Å) bonds per nm², besides 0.8 Bi–Se (3.57 Å) contacts, for the two new faces together.", "The remaining notes are on the crystal's structure and ground state.", "The ground state's band edges weren't searched for again with spin–orbit coupling, so its gap with that may be too wide."], "on_the_method": {"known_error": "None applies, since it gives no value."}}, "run_times": {"this_property": ["The learned potential PET-OMat, first guess at the structure, which DFT may not use (56 atoms): 15 s on 4 vCPUs (AMD EPYC).", "The learned potential PET-OMat, screening and relaxations of candidate slabs, 4 runs: from 3.8 min (at most 128 atoms, 1 face) to 8.6 min (at most 128 atoms, 14 faces) on 16 vCPUs, summing to 22 min.", "r²SCAN+rVV10 relaxation in a fixed cell (56 atoms, 6 k-points, cell with vacuum, 7 steps): 45 s on 16 vCPUs (AMD EPYC).", "r²SCAN+rVV10 single point, 2 runs (56 atoms): 4 s (6 k-points, cell with vacuum) and 4 s (12 k-points) on one H100 GPU.", "r²SCAN+rVV10 single point (56 atoms, 20 k-points): 2.5 min on 4 vCPUs (Intel Xeon 6975P-C).", "r²SCAN+rVV10 relaxation in a fixed cell, 7 runs (cell with vacuum): from 50 s (56 atoms, 3 k-points, 8 steps) to 11 min (112 atoms, 18 k-points, 6 steps) on 16 vCPUs (AMD EPYC), summing to 26 min.", "r²SCAN+rVV10 single point, 16 runs: from 16 s (56 atoms, 2 k-points, cell with vacuum) to 10 min (112 atoms, 32 k-points, cell with vacuum) on 16 vCPUs, summing to 48 min.", "r²SCAN+rVV10 single point with band energies, 5 runs: from 17 s (56 atoms, 6 k-points, bands at 1 k-point) to 14 min (112 atoms, 32 k-points, bands at 17 k-points, cell with vacuum) on 16 vCPUs, summing to 26 min.", "HSE06 single point with band energies (56 atoms, 4 k-points, bands at 3 k-points): 94 s on 32 vCPUs (AMD EPYC).", "HSE06 single point, 3 runs (cell with vacuum): from 53 s (56 atoms, 2 k-points) to 9.9 min (56 atoms, 6 k-points) on 16 vCPUs (AMD EPYC), summing to 15 min.", "Together these used 38 vCPU-hours and 7 s of an H100.", "These runs were for 4 cuts of its faces together."]}}